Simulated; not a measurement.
{"material": "amorphous SiO₂/largely crystalline HfO₂ with an oxide layer of 75% Ho and 25% Nb", "family": "dipole layers between amorphous silica and largely crystalline hafnia", "design": {"dopant": "Nb", "codopant": "Ho", "share": 75}, "added_cations_1e14_per_cm2": {"Ho": 5.44, "Nb": 1.81}, "method": "Learned potentials made this structure. NEP89 quenched the two films, and PET-MAD relaxed them, and then, with every mass set to 25 u, melted the middle of the stack at 5000 K, held it at 3200 K for 4.5 ps, cooled it to 1400 K in 9 ps and then to 100 K, and relaxed it. r²SCAN in our DFT code at 500 eV (PAW, Γ point, dipole correction) then relaxed it for up to 12 steps, towards 0.12 eV/Å. Atoms tagged 0 stayed where the potentials put them, and those tagged 2 moved as one body. The undoped stacks' and crystalline oxides' values were calculated beforehand in our DFT code, with the same PAW files. A threshold shift is the vacuum step of a blank, which is the same stack with a layer of HfO₂, less this stack's. The learned potential is poor for open 4f shells, so it melted Y in place of Ho, and only the DFT relaxation tells the two apart. There Ho is trivalent, with its 4f electrons held in the core, so their levels are left out of the gap.", "check_against_measurements": "This method missed its check: for six elements, differences between mean shifts were 0.32 V off, where 0.25 was allowed and predicting no change gives 0.44. That supports a large change's direction, and not its size. The other quantities are unchecked. No measured shift was compared for Ho. No measured shift was compared for Nb.", "limits": "There is no silicon channel, gate metal or fixed charge, and the layer was put at the interface by hand. The potentials have no explicit long-range electrostatics. PET-MAD's energies favour large dipoles more than r²SCAN's do, so it probably exaggerates differences between layers. The slab's free faces can set its gap. The melt's height is fixed by an assumed volume for each oxide, which the added thickness mostly repeats.", "note": "This is one small glass. Its step scatters from glass to glass by 0.6 to 1.2 V, depending on the layer, so only the mean of many is a prediction. A state's shares are as our DFT code divides it among the atoms, and another division would give other shares.", "caution": "Some of these results are doubtful; see the notes after them.", "zero_of_the_shifts": "The blank only adds HfO₂ to HfO₂, which should shift nothing, yet its vacuum step lies 0.26 ± 0.05 V from that of the stack with no layer, for an unknown cause. So the zero of these shifts is unsure by about that much, and those from the blank were mostly more negative than the measured ones.", "threshold_shift_of_all_cells_V": {"mean": -0.393, "standard_error": 0.077, "cells": 127, "mean_from_the_stack_with_no_layer": -0.137}, "r2SCAN": {"vacuum_step_hafnia_less_silica_eV": -1.383, "slab_gap_eV": 2.932, "highest_filled_state_shares": {"Si": 0.0, "O": 0.95, "Hf": 0.05, "Ho": 0.0, "Nb": 0.0}, "lowest_empty_state_shares": {"Si": 0.03, "O": 0.33, "Hf": 0.0, "Ho": 0.01, "Nb": 0.64}, "threshold_shift_V": -0.035, "largest_force_left_eV_per_angstrom": 0.073, "dopants": {"Ho": {"effective_coordination_number": 4.89, "oxygen_bond_angstrom": 2.243, "share_of_its_oxygens_on_Si": 0.39, "share_of_its_oxygens_on_Hf": 0.71}, "Nb": {"effective_coordination_number": 4.3, "oxygen_bond_angstrom": 1.899, "share_of_its_oxygens_on_Si": 0.5, "share_of_its_oxygens_on_Hf": 0.5}}, "Si_O_Si_bridges": 38, "oxygens_on_one_Si": 20, "O_O_bonds": 0}, "structure_from_the_learned_potentials": {"cell_angstrom": [10.5, 10.5, 29.0], "elements": "Si O O Si Si Si Si O O Si Si O Si O O O O O O Si O O Si O O O O Si O Si O Si O O O O O O Si O O O Si O Si O Si Si O Si O Si Si O O Si O O O O O O O Si O Si O O O O O O O O O Hf Hf Hf O O O Hf O Hf O Hf O Hf Hf Hf O O O Hf O O Hf Hf O O Hf Hf O O O Hf O O Hf O O Hf O O O O O Hf Hf O O Hf O O Hf O O Hf Hf O O O O O O O O O O O Hf O O O Ho Ho O Nb Ho O O O Ho O O O O Ho O O O O Nb O O Ho", "tags": "0001100000110101011101100110010111110111010011111000110111100100101010101212122222122221221121121121212111221112112121221122122221112112112111221111111111111111111111", "positions_angstrom": [[0.76, 0.581, 5.724], [4.452, 4.374, 7.89], [8.65, 3.185, 6.613], [4.969, 4.127, 11.405], [9.687, 4.275, 10.44], [4.683, 7.5, 6.423], [5.706, 1.906, 5.816], [0.191, 9.733, 6.43], [2.17, 0.05, 5.071], [8.631, 1.666, 6.024], [7.213, 5.946, 10.491], [6.43, 9.287, 11.501], [9.533, 9.768, 7.573], [7.877, 1.811, 13.451], [4.379, 6.017, 5.81], [8.976, 2.914, 11.123], [1.183, 1.844, 6.649], [1.702, 0.28, 10.428], [8.707, 5.503, 10.867], [7.925, 0.976, 14.837], [5.341, 3.475, 5.552], [5.574, 10.059, 9.178], [8.64, 6.801, 16.527], [3.704, 10.429, 7.326], [3.813, 7.754, 7.779], [5.819, 8.042, 13.804], [0.648, 4.417, 11.041], [9.352, 4.511, 7.216], [2.787, 3.875, 5.913], [9.229, 2.232, 12.564], [4.206, 8.718, 5.433], [2.792, 9.143, 14.132], [10.215, 9.828, 9.041], [1.134, 9.499, 14.172], [5.534, 9.566, 17.872], [8.022, 5.245, 16.342], [7.197, 1.58, 5.273], [9.694, 7.237, 15.357], [3.243, 4.35, 8.998], [6.128, 4.755, 10.446], [8.646, 0.603, 7.266], [3.753, 3.762, 10.386], [1.56, 3.396, 6.86], [2.054, 3.38, 8.406], [5.106, 9.398, 10.594], [4.996, 5.878, 15.256], [3.226, 7.452, 9.233], [3.089, 1.013, 10.859], [4.357, 7.978, 10.294], [7.62, 7.162, 7.572], [9.89, 1.242, 5.03], [4.726, 0.668, 8.356], [6.844, 8.153, 12.569], [5.475, 2.916, 12.283], [8.622, 8.436, 7.569], [0.924, 9.443, 10.026], [7.175, 6.807, 9.106], [3.814, 1.437, 9.45], [8.391, 8.527, 12.972], [9.582, 4.357, 8.813], [0.354, 4.46, 6.581], [0.273, 8.827, 11.427], [4.675, 0.869, 5.096], [4.265, 4.461, 6.265], [9.779, 0.652, 12.262], [3.661, 10.243, 5.701], [1.87, 8.31, 9.414], [8.454, 5.859, 6.988], [2.827, 5.898, 9.313], [5.608, 1.663, 7.433], [0.42, 4.851, 16.088], [6.298, 7.531, 6.685], [4.117, 4.193, 17.763], [6.562, 1.588, 23.967], [2.601, 10.342, 19.124], [5.124, 1.587, 22.442], [6.359, 1.621, 17.29], [10.379, 5.083, 22.437], [6.236, 10.336, 22.155], [9.007, 5.081, 23.906], [3.71, 6.843, 21.962], [10.374, 1.587, 22.438], [5.658, 2.962, 15.76], [5.121, 8.588, 22.447], [3.708, 10.34, 21.959], [7.709, 10.336, 23.539], [8.968, 3.327, 21.954], [6.388, 7.866, 18.834], [7.712, 6.835, 23.54], [7.712, 3.332, 23.537], [8.044, 8.681, 19.604], [2.921, 3.101, 14.604], [3.75, 8.592, 23.919], [5.806, 4.76, 16.633], [9.548, 3.532, 18.491], [8.962, 6.837, 21.955], [4.482, 10.412, 19.497], [8.945, 0.019, 19.751], [1.31, 8.588, 23.966], [7.464, 6.104, 19.478], [2.459, 6.837, 23.544], [0.59, 3.345, 19.764], [6.245, 3.335, 22.146], [2.547, 7.548, 19.39], [7.491, 1.013, 18.927], [3.932, 3.144, 19.534], [0.995, 3.335, 22.146], [6.568, 5.083, 23.967], [9.499, 3.563, 16.549], [4.151, 5.188, 12.372], [6.749, 6.765, 11.801], [2.461, 3.335, 23.541], [2.321, 5.931, 17.292], [0.512, 2.213, 16.39], [0.988, 6.837, 22.153], [5.199, 8.64, 20.258], [0.986, 10.338, 22.153], [9.263, 6.893, 19.817], [2.457, 10.338, 23.543], [9.002, 8.587, 23.91], [3.736, 10.37, 14.583], [1.157, 6.773, 15.816], [3.752, 1.588, 23.916], [3.717, 3.334, 21.958], [3.906, 6.582, 13.725], [6.237, 6.838, 22.156], [1.315, 5.084, 23.967], [10.373, 8.588, 22.439], [5.128, 5.084, 22.443], [10.436, 8.581, 20.292], [6.735, 3.446, 18.062], [10.189, 10.29, 18.224], [8.958, 10.338, 21.953], [5.083, 6.536, 18.005], [5.027, 1.644, 20.405], [6.562, 8.586, 23.97], [2.462, 4.709, 19.895], [5.151, 4.696, 20.209], [1.31, 1.59, 23.968], [10.268, 1.597, 20.355], [1.278, 8.996, 18.81], [10.212, 5.159, 20.343], [3.756, 5.086, 23.912], [9.002, 1.582, 23.912], [4.528, 1.916, 13.898], [7.369, 3.97, 19.997], [2.025, 5.93, 14.174], [3.369, 6.014, 18.85], [0.301, 0.107, 16.173], [2.793, 1.976, 12.107], [9.646, 6.855, 17.85], [4.551, 1.528, 18.058], [2.276, 3.584, 16.531], [1.238, 8.639, 16.864], [3.112, 8.268, 12.834], [4.147, 10.402, 11.432], [7.308, 7.74, 16.793], [1.732, 3.854, 12.81], [3.198, 8.015, 15.311], [8.288, 1.925, 16.116], [10.283, 2.981, 13.495], [9.138, 10.381, 14.754], [9.993, 9.49, 12.976], [2.068, 2.616, 18.708], [6.495, 0.356, 15.355], [5.389, 8.841, 15.769]]}, "structure_after_r2SCAN": {"cell_angstrom": [10.5, 10.5, 29.0], "elements": "Si O O Si Si Si Si O O Si Si O Si O O O O O O Si O O Si O O O O Si O Si O Si O O O O O O Si O O O Si O Si O Si Si O Si O Si Si O O Si O O O O O O O Si O Si O O O O O O O O O Hf Hf Hf O O O Hf O Hf O Hf O Hf Hf Hf O O O Hf O O Hf Hf O O Hf Hf O O O Hf O O Hf O O Hf O O O O O Hf Hf O O Hf O O Hf O O Hf Hf O O O O O O O O O O O Hf O O O Ho Ho O Nb Ho O O O Ho O O O O Ho O O O O Nb O O Ho", "tags": "0001100000110101011101100110010111110111010011111000110111100100101010101212122222122221221121121121212111221112112121221122122221112112112111221111111111111111111111", "positions_angstrom": [[0.76, 0.581, 5.724], [4.452, 4.374, 7.89], [8.65, 3.185, 6.613], [4.998, 4.147, 11.374], [9.739, 4.3, 10.426], [4.683, 7.5, 6.423], [5.706, 1.906, 5.816], [0.191, 9.733, 6.43], [2.17, 0.05, 5.071], [8.631, 1.666, 6.024], [7.25, 5.952, 10.491], [6.482, 9.274, 11.412], [9.533, 9.768, 7.573], [7.979, 1.881, 13.37], [4.379, 6.017, 5.81], [9.061, 2.915, 11.065], [1.183, 1.844, 6.649], [1.72, 0.265, 10.456], [8.74, 5.506, 10.879], [8.008, 1.067, 14.763], [5.341, 3.475, 5.552], [5.583, 10.044, 9.136], [8.722, 6.968, 16.382], [3.704, 10.429, 7.326], [3.813, 7.754, 7.779], [5.837, 8.132, 13.745], [0.703, 4.462, 11.011], [9.352, 4.511, 7.216], [2.787, 3.875, 5.913], [9.346, 2.22, 12.487], [4.206, 8.718, 5.433], [2.861, 9.232, 14.067], [10.231, 9.83, 9.037], [1.221, 9.614, 14.112], [5.669, 9.773, 17.759], [8.095, 5.412, 16.229], [7.197, 1.58, 5.273], [9.775, 7.391, 15.201], [3.241, 4.353, 8.994], [6.158, 4.772, 10.421], [8.646, 0.603, 7.266], [3.766, 3.767, 10.379], [1.56, 3.396, 6.86], [2.054, 3.38, 8.406], [5.131, 9.384, 10.55], [5.059, 5.971, 15.156], [3.235, 7.449, 9.231], [3.116, 0.997, 10.863], [4.384, 7.956, 10.283], [7.62, 7.162, 7.572], [9.89, 1.242, 5.03], [4.726, 0.668, 8.356], [6.876, 8.183, 12.523], [5.504, 2.948, 12.266], [8.622, 8.436, 7.569], [0.933, 9.438, 10.03], [7.2, 6.818, 9.113], [3.818, 1.436, 9.448], [8.397, 8.581, 12.962], [9.582, 4.357, 8.813], [0.354, 4.46, 6.581], [0.285, 8.794, 11.422], [4.675, 0.869, 5.096], [4.265, 4.461, 6.265], [9.831, 0.626, 12.19], [3.661, 10.243, 5.701], [1.887, 8.314, 9.416], [8.454, 5.859, 6.988], [2.828, 5.897, 9.315], [5.608, 1.663, 7.433], [0.451, 5.006, 16.034], [6.298, 7.531, 6.685], [4.22, 4.373, 17.624], [6.731, 1.767, 23.834], [2.729, 10.545, 19.012], [5.293, 1.766, 22.309], [6.449, 1.709, 17.184], [10.548, 5.262, 22.304], [6.405, 10.515, 22.022], [9.176, 5.26, 23.773], [3.879, 7.022, 21.829], [10.543, 1.766, 22.306], [5.757, 3.059, 15.645], [5.29, 8.768, 22.314], [3.877, 10.519, 21.826], [7.878, 10.515, 23.406], [9.137, 3.506, 21.821], [6.531, 8.046, 18.707], [7.881, 7.014, 23.407], [7.881, 3.511, 23.404], [8.191, 8.843, 19.483], [2.993, 3.175, 14.56], [3.919, 8.771, 23.786], [5.91, 4.856, 16.494], [9.605, 3.708, 18.44], [9.131, 7.016, 21.822], [4.607, 10.588, 19.402], [9.086, 0.189, 19.632], [1.479, 8.766, 23.834], [7.607, 6.267, 19.348], [2.628, 7.016, 23.411], [0.702, 3.524, 19.653], [6.414, 3.514, 22.013], [2.719, 7.761, 19.21], [7.621, 1.156, 18.816], [4.071, 3.318, 19.396], [1.164, 3.514, 22.014], [6.736, 5.262, 23.834], [9.55, 3.706, 16.5], [4.187, 5.226, 12.32], [6.794, 6.762, 11.814], [2.63, 3.514, 23.408], [2.395, 6.082, 17.187], [0.583, 2.396, 16.34], [1.157, 7.016, 22.02], [5.352, 8.813, 20.133], [1.155, 10.517, 22.02], [9.403, 7.062, 19.678], [2.626, 10.517, 23.41], [9.171, 8.766, 23.777], [3.832, 10.437, 14.53], [1.227, 6.919, 15.734], [3.921, 1.766, 23.783], [3.886, 3.512, 21.825], [3.945, 6.647, 13.641], [6.406, 7.017, 22.023], [1.484, 5.263, 23.834], [10.542, 8.767, 22.306], [5.297, 5.263, 22.31], [10.596, 8.743, 20.154], [6.841, 3.564, 17.936], [10.311, 10.48, 18.093], [9.127, 10.517, 21.82], [5.204, 6.737, 17.869], [5.176, 1.824, 20.279], [6.731, 8.765, 23.837], [2.629, 4.901, 19.792], [5.313, 4.861, 20.055], [1.478, 1.769, 23.835], [10.415, 1.764, 20.228], [1.414, 9.2, 18.68], [10.398, 5.365, 20.212], [3.925, 5.265, 23.779], [9.171, 1.761, 23.779], [4.59, 1.989, 13.899], [7.49, 4.14, 19.839], [2.102, 5.966, 14.138], [3.503, 6.19, 18.716], [0.407, 0.294, 16.061], [2.845, 1.971, 12.107], [9.747, 7.016, 17.695], [4.646, 1.705, 17.957], [2.32, 3.794, 16.435], [1.325, 8.819, 16.75], [3.136, 8.331, 12.777], [4.192, 10.391, 11.402], [7.41, 7.928, 16.66], [1.835, 3.875, 12.735], [3.266, 8.102, 15.243], [8.37, 2.046, 16.018], [10.443, 2.934, 13.395], [9.222, 10.47, 14.713], [10.028, 9.489, 12.966], [2.182, 2.841, 18.578], [6.574, 0.449, 15.262], [5.424, 8.948, 15.694]]}, "notes_on_the_results": {"known_limit": "Where our DFT code holds a lanthanide's 4f shell in the core, it uses pslibrary's PAW files with an added f projector. That projector was set by agreement with VASP, so a repeat in VASP isn't wholly independent. "}, "run_times": ["melt and quench of 2 cells with the learned potential PET-MAD, 64 runs (166 atoms): 2,017 to 4,886 s each on 4 vCPUs (AMD EPYC, Intel Xeon).", "r²SCAN relaxation in our DFT code, 128 runs (166 atoms): 128 to 1,450 s each on 16 vCPUs (AMD EPYC, Intel Xeon).", "HSE06 single point in our DFT code, 4 runs (166 atoms): 413 to 630 s each on 16 vCPUs (AMD EPYC)."]}